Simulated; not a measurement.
{"material": "amorphous Sb₅₃Ge₇Se₂₇Te₁₃", "family": "selector and phase-change alloys", "design": {"base": "Sb", "second": "Se", "second_percent": 27, "third": "Te", "third_percent": 13, "fourth": "Ge", "fourth_percent": 7}, "nominal_atomic_percent": {"Ge": 7.0, "Sb": 53.0, "Se": 27.0, "Te": 13.0}, "method": "One cell of this glass, which learned potentials quenched from the melt and DFT then relaxed. One cell's values scatter about the glass's. The melts were cooled under a load, which was chosen to bring six trial glasses near their measured densities. So fast a quench leaves more disorder than a real glass has, and the composition may really crystallise or unmix. VASP then calculated the cells in r²SCAN+rVV10 at one k-point, without spin. A cell counts as relaxed if no force is over 0.15 eV/Å. A learned potential proposes how the ions follow a strain or a field, and directions in which it slides are pinned. That can leave one cell's modulus a fifth too high. The moduli are Voigt's averages, an upper bound. Neighbours are counted within 0.4 Å of the sum of their covalent radii but not across four-membered rings, and their means are over the atoms. The mean bond length averages each kind of bond's median. The formation energy is from the elements' crystals and molecules, whose runs had their own cutoff and k-meshes, with no correction. The electrons' responses are plain r²SCAN's. The spectrum is of independent electrons on a finer mesh, with the empty bands raised by HSE06's shift. Tauc's line is fitted where α is 100,000 to 400,000 per cm. The index is at 1550 nm, from that spectrum alone. The index leaves out the defects' absorption, below the Tauc gap or under 0.25 eV in r²SCAN. A nearly gapless cell's index can be a fifth from the others'.", "check_against_measurements": {"summary": "Against measurements on chalcogenide films and glasses, this method's mean error, and its root-mean-square error in a change, were: density 3% low and 4% (32 cases, and 1 with no value); Young's modulus 14% low and 20% (32 cases); index 7% high and 11% (18 cases); dielectric constant κ 4% high and 24% (8 cases, and 2 with no value); Tauc gap 22% low and 29% (27 cases). Over amorphous materials of all sorts, they were 1% high and 2% for 50 bond lengths, and 1% high and 13% for 53 coordination numbers. Between like materials the Tauc gap did no better than predicting no change. There were too few cases to judge dielectric constant κ. No formation energy or thermal conductivity was compared.", "properties": {"density": {"bar": "met", "least_change_taken_as_resolved": "10%"}, "Young's modulus": {"bar": "missed, with an error in a change of 20%, against a bar of 13% and 44% for predicting no change", "least_change_taken_as_resolved": "22%"}, "refractive index": {"bar": "missed, with an error in a change of 11%, against a bar of 3.5% and 22% for predicting no change", "least_change_taken_as_resolved": "13%"}, "mean bond length": {"bar": "missed, with an error in a change of 2.7% among films, against a bar of 2% and 22% for predicting no change", "least_change_taken_as_resolved": "4%"}, "mean coordination number": {"bar": "missed, with an error in a change of 13% (15% among films), against a bar of 10% and 69% for predicting no change", "least_change_taken_as_resolved": "17%"}}, "failed": {"Tauc gap, between like materials": "an error in a change of 29%, against a bar of 9% and 24% for predicting no change"}}, "atoms_in_the_cell": {"Ge": 7, "Sb": 54, "Se": 27, "Te": 13}, "density_g_per_cm3": 5.61, "youngs_modulus_gpa": 21.24, "mean_coordination": 2.792, "mean_bond_length_angstrom": 2.761, "formation_energy_ev_per_atom": -0.025, "bulk_modulus_gpa": 18.683, "shear_modulus_gpa": 8.104, "failures": [], "structure_from_the_learned_potential": {"cubic_cell_side_angstrom": 14.491, "positions_angstrom": {"Ge": [[11.01, 12.351, 13.575], [8.545, 11.678, 8.664], [4.653, 10.159, 13.027], [8.869, 4.742, 0.413], [2.847, 9.298, 1.88], [6.193, 5.231, 7.057], [13.468, 4.479, 4.016]], "Sb": [[13.346, 8.198, 2.313], [6.168, 11.54, 9.81], [4.221, 5.896, 0.237], [3.249, 11.632, 11.11], [14.02, 6.406, 12.403], [5.678, 1.556, 0.238], [7.81, 4.482, 2.84], [3.114, 1.274, 10.222], [0.732, 12.495, 12.36], [6.346, 6.979, 3.057], [10.164, 12.097, 5.511], [3.585, 11.043, 6.086], [4.666, 14.385, 3.07], [3.572, 3.417, 12.145], [14.143, 12.118, 0.821], [12.828, 9.882, 10.17], [11.848, 1.222, 0.755], [12.98, 3.732, 14.156], [8.279, 12.385, 1.709], [5.398, 12.316, 1.111], [14.442, 4.287, 10.528], [1.084, 2.4, 13.311], [11.333, 9.669, 12.737], [5.928, 1.791, 8.885], [10.848, 1.777, 5.546], [8.236, 8.206, 9.708], [9.999, 8.228, 3.223], [3.032, 6.777, 2.725], [3.634, 2.883, 4.795], [2.481, 5.292, 6.048], [5.482, 8.812, 9.097], [13.403, 5.611, 8.18], [14.26, 11.435, 6.19], [0.776, 8.743, 11.082], [0.456, 0.612, 11.2], [2.449, 13.169, 4.42], [5.175, 3.808, 1.912], [13.082, 9.086, 7.333], [9.372, 2.375, 13.763], [8.852, 5.011, 9.224], [6.889, 2.681, 12.34], [2.551, 5.421, 10.226], [12.58, 1.849, 8.957], [6.886, 0.015, 4.875], [8.063, 10.374, 11.732], [9.925, 0.625, 9.748], [6.929, 0.083, 11.017], [0.73, 10.366, 3.085], [11.164, 6.553, 12.091], [2.623, 0.654, 6.563], [0.8, 6.552, 0.936], [2.122, 0.995, 1.175], [13.436, 0.759, 6.382], [6.392, 8.0, 0.362]], "Se": [[7.802, 8.465, 4.58], [8.897, 13.81, 7.629], [2.47, 13.085, 0.372], [11.563, 11.943, 1.364], [13.583, 9.44, 13.943], [2.9, 3.825, 8.189], [0.2, 3.294, 5.617], [12.345, 12.861, 7.243], [8.69, 12.942, 13.613], [4.831, 8.151, 11.524], [11.39, 3.853, 7.774], [4.899, 10.255, 2.65], [2.026, 9.148, 5.259], [2.547, 9.317, 14.013], [6.137, 5.026, 9.432], [13.427, 6.759, 4.637], [8.483, 5.802, 6.763], [11.485, 10.09, 4.321], [6.047, 3.198, 5.764], [4.693, 6.807, 6.236], [9.916, 11.879, 10.592], [11.579, 7.02, 9.416], [13.52, 12.368, 10.317], [11.365, 3.431, 3.565], [8.528, 2.409, 8.335], [0.228, 4.156, 1.914], [12.163, 14.444, 12.96]], "Te": [[7.585, 6.123, 13.092], [14.134, 0.254, 2.392], [1.785, 11.909, 8.154], [5.171, 14.023, 7.25], [7.95, 0.972, 1.887], [10.724, 14.159, 3.653], [11.055, 3.508, 11.711], [7.279, 11.739, 4.736], [9.053, 9.507, 0.871], [11.174, 5.928, 0.7], [1.109, 7.962, 8.362], [4.31, 14.057, 12.176], [9.446, 9.529, 7.534]]}}, "structure_relaxed_by_dft": {"cubic_cell_side_angstrom": 14.765, "positions_angstrom": {"Ge": [[11.323, 12.727, 13.874], [8.625, 11.932, 8.739], [4.626, 10.427, 13.368], [9.108, 4.84, 0.486], [2.893, 9.492, 1.921], [6.265, 5.285, 7.258], [13.813, 4.458, 4.171]], "Sb": [[13.706, 8.219, 2.617], [6.059, 11.86, 9.695], [4.312, 6.065, 0.302], [3.423, 11.951, 11.351], [14.373, 6.31, 12.507], [5.922, 1.693, 0.335], [7.988, 4.663, 2.897], [3.246, 1.16, 10.535], [0.792, 12.614, 12.539], [6.569, 7.151, 3.116], [10.44, 12.18, 5.559], [3.664, 11.377, 6.207], [4.848, 14.692, 3.147], [3.548, 3.395, 12.379], [14.419, 11.3, 0.419], [12.937, 10.139, 10.333], [12.319, 1.141, 0.809], [13.262, 3.799, 14.522], [8.462, 12.737, 1.708], [5.496, 12.568, 1.181], [14.705, 4.323, 10.496], [1.092, 2.339, 13.565], [11.153, 10.181, 12.776], [5.978, 1.872, 9.099], [11.047, 1.686, 5.519], [8.124, 8.458, 9.78], [10.149, 8.547, 3.044], [3.114, 6.97, 2.804], [3.697, 2.969, 4.908], [2.553, 5.315, 6.283], [5.308, 9.082, 9.226], [13.474, 5.78, 8.28], [14.618, 11.662, 6.409], [0.521, 8.847, 11.334], [0.55, 0.547, 11.436], [2.578, 13.561, 4.526], [5.342, 3.964, 1.983], [13.308, 9.336, 7.527], [9.57, 2.412, 14.147], [9.016, 4.882, 9.347], [7.14, 2.79, 12.662], [2.58, 5.414, 10.451], [12.667, 1.86, 9.085], [7.074, 0.023, 4.986], [7.729, 10.622, 11.752], [10.003, 0.609, 9.737], [7.089, 0.22, 11.251], [0.711, 10.462, 3.151], [11.494, 6.508, 12.314], [2.759, 0.742, 6.665], [0.851, 6.647, 1.108], [2.191, 0.912, 1.077], [13.596, 0.72, 6.557], [6.441, 8.104, 0.382]], "Se": [[8.096, 8.648, 4.595], [9.256, 14.028, 7.63], [2.26, 13.267, 0.309], [12.174, 12.323, 1.28], [13.232, 9.197, 14.002], [3.06, 3.862, 8.405], [0.141, 3.39, 5.952], [12.641, 13.096, 7.395], [9.063, 13.491, 13.97], [5.219, 8.506, 11.789], [11.53, 3.852, 7.864], [4.965, 10.496, 2.679], [2.083, 9.482, 5.446], [2.48, 9.574, 14.317], [6.278, 5.064, 9.647], [13.898, 6.767, 4.809], [8.583, 5.868, 6.979], [11.717, 10.275, 4.219], [6.108, 3.287, 5.882], [4.751, 6.868, 6.474], [9.73, 12.21, 10.842], [11.641, 7.07, 9.657], [13.837, 12.557, 10.434], [11.665, 3.482, 3.675], [8.6, 2.413, 8.348], [0.282, 4.239, 2.029], [12.55, 14.734, 13.162]], "Te": [[7.867, 6.306, 13.48], [14.552, 0.625, 2.518], [1.91, 12.147, 8.367], [5.321, 14.412, 7.341], [8.201, 1.129, 1.941], [11.109, 14.224, 3.729], [11.375, 3.623, 12.086], [7.517, 12.02, 4.79], [9.081, 9.934, 0.788], [11.468, 5.919, 0.798], [0.945, 8.128, 8.593], [4.474, 14.342, 12.558], [9.664, 9.743, 7.749]]}}, "run_times": ["melt and quench on a learned NEP in LAMMPS, and an anneal on PET-MAD-S 1.6, 6 runs (99 to 101 atoms): 990 to 1,607 s each on 4 vCPUs (AMD EPYC).", "r²SCAN+rVV10 relaxation in VASP, 6 runs (99 to 101 atoms): 497 to 2,903 s each on 16 vCPUs (AMD EPYC, Intel Xeon).", "r²SCAN response to a field in VASP (99 atoms): 8,650 s on 16 vCPUs (AMD EPYC).", "r²SCAN+rVV10 force constants in VASP (99 atoms): 626 s on 16 vCPUs (AMD EPYC).", "r²SCAN+rVV10 elastic constants in VASP, with no result: 3,734 s on 16 vCPUs (AMD EPYC).", "HSE06 levels in VASP, 4 runs (99 to 101 atoms): 195 to 265 s each on 16 vCPUs (AMD EPYC, Intel Xeon).", "r²SCAN optical spectrum in VASP, 4 runs (99 to 101 atoms): 574 to 934 s each on 16 vCPUs (AMD EPYC).", "r²SCAN response to a field in VASP, with no result, 3 runs: 127 to 11,694 s each on 16 vCPUs (AMD EPYC).", "r²SCAN+rVV10 elastic constants in VASP, 5 runs (99 to 101 atoms): 1,058 to 1,572 s each on 16 vCPUs (AMD EPYC)."]}